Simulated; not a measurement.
{"formula": "CuMg2InSe4", "space_group": "Cm", "property": "spin–orbit splittings at the band edges", "method": {"name": "r²SCAN with spin–orbit coupling", "program": "dft", "known_error": "In our tests on 11 semiconductors with no atom heavier than tellurium, r²SCAN's split-off energies were typically 5% under the measured ones (in Carrier and Wei, arXiv:cond-mat/0403409), while its gaps are usually too narrow, and its spin splittings have had only one test against measurement (Sakano et al., arXiv:1205.3005)."}, "notes": ["The bands, and so the gap, were made self-consistent with spin–orbit coupling, with no atom moved.", "The remaining notes are on the crystal's structure and ground state.", "r²SCAN+rVV10 puts Cu's and Ag's filled d levels too high, so such a compound's gap is typically 0.6 to 1.1 eV too narrow, and can close."], "caution": "Some of these results are doubtful; see the notes after them.", "structure": {"cell": {"a": 15.263, "b": 4.158, "c": 7.186, "beta": 118.16}, "sites": [["Cu", "2a", 0, 0, 0], ["Mg", "2a", 0.247, 0, 0.587], ["Mg", "2a", 0.743, 0, 0.0988], ["In", "2a", 0.4896, 0, 0.5177], ["Se", "2a", 0.1809, 0, 0.194], ["Se", "2a", 0.4372, 0, 0.809], ["Se", "2a", 0.6842, 0, 0.6994], ["Se", "2a", 0.9367, 0, 0.2609]], "relaxed_in": "r²SCAN+rVV10", "starting_structure": "a calculated one, made by putting other elements into a structure from the Materials Project or the Crystallography Open Database and relaxing it with the learned potential PET-OMat"}, "values": {"r²SCAN_gap_without_the_coupling_eV": 0.27, "r²SCAN_gap_with_the_coupling_eV": 0.27, "valence_top_at": "Γ", "conduction_bottom_at": "Γ", "valence_spin_splitting_meV": 0, "valence_spin_splitting_coefficient_α_eV_Å": 0.2, "conduction_spin_splitting_meV": 0, "conduction_spin_splitting_coefficient_α_eV_Å": 0.26}, "ground_state": {"method": "r²SCAN+rVV10", "program": "dft", "energy_above_hull_meV_per_atom": 45, "magnetic_order": "none"}, "notes_on_the_results": {"notes": ["r²SCAN's gap with the coupling, 0.27 eV, is well under HSE06's with spin–orbit coupling, 1.01, which can make the spin splittings many times too large.", "Without the coupling, neither edge is a threefold level that lies clear of the other bands, so no split-off energy is given.", "Spins at the valence edge: the band's two branches lie within 1 meV of each other. Near Γ they part by 2αk, with a linear coefficient α of 0.20 eV Å along [0 1 0] and next to nothing across it. The spins keep mostly to one axis, roughly along [1 0 3]. Their component along it makes up 100% of their squared length, with each direction of k weighted by its splitting squared. By the same measure, Rashba's pattern makes up 49%.", "Spins at the conduction edge: the band's two branches lie within 1 meV of each other. Near Γ they part by 2αk, with a linear coefficient α of 0.26 eV Å along [0 1 0], 0.22 roughly along [1 0 3], and next to nothing at right angles to both. The spins circle round the point at right angles to k, in Rashba's pattern. Their component along any one axis makes up at most 59% of their squared length, with each direction of k weighted by its splitting squared. By the same measure, Rashba's pattern makes up 90%."]}, "run_times": {"this_property": ["r²SCAN single point, 2 runs (8 atoms): 10 s (48 k-points) and 22 s (192 k-points) on 4 vCPUs (Intel Xeon).", "r²SCAN single point with band energies, 2 runs (8 atoms, 135 k-points): 15 s (bands at 5 k-points) and 36 s (bands at 204 k-points) on 4 vCPUs.", "r²SCAN+SOC single point with band energies (8 atoms, 80 k-points, with a search for the band edges over many further k-points): 35 s on 16 vCPUs (AMD EPYC).", "Together these used 15 vCPU-minutes."]}}